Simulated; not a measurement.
{"material": "amorphous Sb₅₁Te₄₉", "family": "selector and phase-change alloys", "design": {"base": "Sb", "second": "Te", "second_percent": 49, "third": null, "third_percent": 0, "fourth": null, "fourth_percent": 0}, "nominal_atomic_percent": {"Sb": 51.0, "Te": 49.0}, "method": "One cell of this glass, which learned potentials quenched from the melt and DFT then relaxed. One cell's values scatter about the glass's. The melts were cooled under a load, which was chosen to bring six trial glasses near their measured densities. So fast a quench leaves more disorder than a real glass has, and the composition may really crystallise or unmix. VASP then calculated the cells in r²SCAN+rVV10 at one k-point, without spin. A cell counts as relaxed if no force is over 0.15 eV/Å. A learned potential proposes how the ions follow a strain or a field, and directions in which it slides are pinned. That can leave one cell's modulus a fifth too high. The moduli are Voigt's averages, an upper bound. Neighbours are counted within 0.4 Å of the sum of their covalent radii but not across four-membered rings, and their means are over the atoms. The mean bond length averages each kind of bond's median. The formation energy is from the elements' crystals and molecules, whose runs had their own cutoff and k-meshes, with no correction. The electrons' responses are plain r²SCAN's. The spectrum is of independent electrons on a finer mesh, with the empty bands raised by HSE06's shift. Tauc's line is fitted where α is 100,000 to 400,000 per cm. The index is at 1550 nm, from that spectrum alone. The index leaves out the defects' absorption, below the Tauc gap or under 0.25 eV in r²SCAN. A nearly gapless cell's index can be a fifth from the others'.", "check_against_measurements": {"summary": "Against measurements on chalcogenide films and glasses, this method's mean error, and its root-mean-square error in a change, were: density 3% low and 4% (32 cases, and 1 with no value); Young's modulus 14% low and 20% (32 cases); index 7% high and 11% (18 cases); dielectric constant κ 4% high and 24% (8 cases, and 2 with no value); Tauc gap 22% low and 29% (27 cases). Over amorphous materials of all sorts, they were 1% high and 2% for 50 bond lengths, and 1% high and 13% for 53 coordination numbers. Between like materials the Tauc gap did no better than predicting no change. There were too few cases to judge dielectric constant κ. No formation energy or thermal conductivity was compared.", "properties": {"density": {"bar": "met", "least_change_taken_as_resolved": "10%"}, "Young's modulus": {"bar": "missed, with an error in a change of 20%, against a bar of 13% and 44% for predicting no change", "least_change_taken_as_resolved": "22%"}, "refractive index": {"bar": "missed, with an error in a change of 11%, against a bar of 3.5% and 22% for predicting no change", "least_change_taken_as_resolved": "13%"}, "mean bond length": {"bar": "missed, with an error in a change of 2.7% among films, against a bar of 2% and 22% for predicting no change", "least_change_taken_as_resolved": "4%"}, "mean coordination number": {"bar": "missed, with an error in a change of 13% (15% among films), against a bar of 10% and 69% for predicting no change", "least_change_taken_as_resolved": "17%"}}, "failed": {"Tauc gap, between like materials": "an error in a change of 29%, against a bar of 9% and 24% for predicting no change"}}, "atoms_in_the_cell": {"Sb": 52, "Te": 50}, "density_g_per_cm3": 6.021, "youngs_modulus_gpa": 28.49, "mean_coordination": 3.02, "mean_bond_length_angstrom": 2.944, "formation_energy_ev_per_atom": 0.016, "refractive_index": 5.694, "tauc_gap_ev": 0.545, "bulk_modulus_gpa": 21.993, "shear_modulus_gpa": 11.094, "hse06_gap_between_levels_at_gamma_ev": 0.308, "failures": ["It gave no response to a field. Its gap in r²SCAN is under 0.25 eV, which is too narrow for a finite field."], "structure_from_the_learned_potential": {"cubic_cell_side_angstrom": 15.005, "positions_angstrom": {"Sb": [[13.474, 13.755, 3.652], [0.431, 6.702, 14.117], [14.287, 7.49, 11.28], [6.304, 14.41, 11.52], [4.957, 9.448, 2.062], [5.145, 7.645, 7.17], [5.908, 3.085, 13.946], [12.381, 1.214, 2.572], [12.069, 6.507, 7.963], [8.905, 3.323, 2.263], [3.19, 6.6, 0.064], [14.445, 6.719, 1.841], [13.247, 9.361, 1.477], [12.336, 14.698, 6.54], [8.452, 1.771, 8.041], [13.13, 4.883, 5.764], [1.333, 14.953, 8.486], [6.029, 3.687, 1.839], [12.939, 2.388, 9.756], [8.991, 5.06, 4.546], [9.119, 12.264, 9.269], [14.823, 13.275, 1.099], [6.732, 13.944, 1.196], [11.458, 6.571, 3.991], [1.479, 2.173, 0.634], [9.462, 4.398, 11.039], [6.974, 6.003, 10.683], [4.565, 11.594, 7.764], [10.925, 12.295, 3.177], [10.521, 10.084, 13.441], [11.42, 14.652, 13.293], [8.157, 11.376, 14.663], [13.108, 13.414, 11.214], [1.133, 0.704, 4.467], [11.954, 10.553, 7.035], [3.249, 2.693, 4.814], [4.915, 0.995, 6.421], [9.557, 14.555, 1.988], [0.782, 10.896, 10.265], [0.619, 11.671, 5.42], [8.38, 1.145, 4.087], [7.247, 7.259, 3.64], [8.455, 8.284, 11.837], [6.996, 12.173, 4.154], [1.492, 7.228, 8.309], [11.434, 6.043, 13.985], [1.977, 3.749, 7.207], [3.013, 10.032, 14.961], [4.922, 11.746, 12.058], [0.129, 12.02, 12.908], [8.216, 9.442, 9.177], [2.103, 3.467, 11.763]], "Te": [[7.638, 6.358, 7.978], [11.054, 2.022, 5.116], [8.344, 10.34, 2.406], [1.115, 10.276, 2.122], [8.884, 4.854, 13.892], [10.13, 12.667, 5.955], [14.586, 1.779, 6.927], [11.602, 11.057, 10.55], [2.863, 13.706, 6.123], [11.633, 2.696, 12.249], [6.241, 9.545, 13.604], [3.579, 1.5, 13.477], [14.969, 5.067, 9.807], [6.926, 10.256, 6.237], [2.879, 12.792, 10.102], [10.493, 8.191, 0.645], [2.952, 7.911, 3.376], [4.063, 5.601, 12.618], [7.389, 2.304, 10.621], [8.753, 13.083, 11.939], [5.403, 9.479, 9.724], [10.399, 3.89, 8.187], [0.01, 3.962, 13.65], [6.612, 3.363, 6.501], [3.63, 1.651, 8.947], [2.269, 14.543, 1.971], [6.647, 6.519, 1.004], [10.291, 8.16, 6.412], [3.756, 12.751, 14.441], [14.205, 12.564, 7.731], [12.279, 4.881, 1.62], [13.84, 9.615, 13.589], [13.891, 8.674, 8.527], [4.324, 11.836, 3.407], [3.906, 5.478, 8.625], [13.497, 9.687, 4.805], [7.64, 0.773, 14.225], [6.525, 13.744, 8.681], [11.079, 7.102, 11.118], [2.789, 4.411, 1.842], [0.747, 6.018, 5.635], [11.2, 0.121, 9.189], [11.575, 12.27, 0.019], [0.183, 0.98, 11.12], [13.722, 0.598, 14.741], [2.427, 9.709, 6.793], [14.72, 2.833, 3.045], [2.106, 8.51, 11.128], [4.844, 6.042, 4.633], [5.435, 0.825, 2.911]]}}, "structure_relaxed_by_dft": {"cubic_cell_side_angstrom": 15.191, "positions_angstrom": {"Sb": [[13.668, 13.974, 3.631], [0.418, 6.576, 14.228], [14.271, 7.416, 11.394], [6.435, 14.752, 11.609], [4.99, 9.511, 2.027], [5.274, 7.78, 7.27], [5.909, 3.104, 14.272], [12.596, 1.224, 2.535], [11.999, 6.764, 8.061], [9.004, 3.349, 2.459], [3.209, 6.524, 15.144], [14.662, 6.728, 1.787], [13.424, 9.326, 1.351], [12.548, 14.878, 6.457], [8.591, 1.86, 8.145], [13.169, 5.109, 5.956], [1.397, 15.111, 8.546], [6.143, 3.739, 2.018], [13.04, 2.322, 9.805], [9.147, 5.2, 4.685], [9.263, 12.495, 9.492], [15.033, 13.35, 1.106], [6.919, 14.071, 1.226], [11.621, 6.736, 4.036], [1.428, 2.128, 0.679], [9.391, 4.537, 11.132], [6.992, 6.262, 10.91], [4.631, 11.903, 7.949], [11.179, 12.478, 3.053], [10.801, 10.043, 13.539], [11.635, 14.866, 13.446], [8.519, 11.614, 14.953], [13.244, 13.572, 11.342], [1.192, 0.738, 4.537], [12.061, 10.733, 6.968], [3.292, 2.785, 4.873], [4.92, 1.091, 6.53], [9.687, 14.747, 1.956], [0.865, 11.059, 10.426], [0.713, 11.784, 5.626], [8.498, 1.08, 4.162], [7.418, 7.345, 3.675], [8.439, 8.552, 12.127], [7.112, 12.283, 4.203], [1.397, 7.392, 8.529], [11.522, 5.903, 14.218], [1.905, 3.852, 7.209], [2.975, 10.055, 15.169], [5.1, 12.019, 12.191], [0.012, 12.162, 13.054], [8.314, 9.732, 9.473], [2.012, 3.343, 11.904]], "Te": [[7.665, 6.47, 8.215], [11.294, 1.984, 5.018], [8.56, 10.487, 2.424], [1.107, 10.243, 2.127], [8.968, 4.725, 13.965], [10.333, 12.88, 5.887], [14.8, 1.756, 7.017], [11.62, 11.235, 10.774], [2.952, 13.924, 6.154], [11.622, 2.453, 12.262], [6.462, 9.865, 13.836], [3.586, 1.504, 13.711], [15.061, 5.106, 9.853], [6.989, 10.526, 6.421], [2.952, 13.016, 10.338], [10.646, 8.13, 0.583], [3.065, 7.974, 3.432], [3.892, 5.524, 12.633], [7.295, 2.563, 10.646], [8.946, 13.515, 12.121], [5.492, 9.775, 9.874], [10.608, 3.855, 8.173], [15.108, 3.842, 13.804], [6.814, 3.307, 6.388], [3.572, 1.763, 9.056], [2.274, 14.657, 2.031], [6.854, 6.46, 1.069], [10.298, 8.404, 6.433], [3.682, 12.773, 14.553], [14.358, 12.736, 7.803], [12.451, 4.908, 1.824], [14.131, 9.612, 13.714], [13.894, 8.861, 8.831], [4.451, 11.917, 3.358], [3.82, 5.629, 8.591], [13.753, 9.831, 4.912], [7.632, 0.83, 14.434], [6.66, 14.089, 8.771], [11.286, 7.241, 11.576], [2.831, 4.412, 1.791], [0.626, 6.154, 5.724], [11.387, 0.079, 9.106], [11.874, 12.33, 15.185], [0.099, 0.829, 11.15], [14.095, 0.452, 14.868], [2.468, 9.927, 7.071], [14.908, 2.842, 3.122], [2.125, 8.667, 11.244], [5.022, 6.18, 4.754], [5.649, 0.764, 3.03]]}}, "run_times": ["melt and quench on a learned NEP in LAMMPS, and an anneal on PET-MAD-S 1.6, 6 runs (98 to 102 atoms): 943 to 1,373 s each on 4 vCPUs (AMD EPYC).", "r²SCAN+rVV10 relaxation in VASP, 4 runs (98 to 102 atoms): 1,258 to 3,515 s each on 16 vCPUs (AMD EPYC).", "r²SCAN response to a field in VASP (98 atoms): 4,082 s on 16 vCPUs (AMD EPYC).", "r²SCAN+rVV10 force constants in VASP (98 atoms): 632 s on 16 vCPUs (Intel Xeon).", "r²SCAN+rVV10 elastic constants in VASP, 3 runs (98 to 102 atoms): 1,302 to 1,472 s each on 16 vCPUs (AMD EPYC).", "HSE06 levels in VASP, 3 runs (98 to 102 atoms): 175 to 366 s each on 16 vCPUs (AMD EPYC, Intel Xeon).", "r²SCAN optical spectrum in VASP, 3 runs (98 to 102 atoms): 447 to 717 s each on 16 vCPUs (AMD EPYC, Intel Xeon).", "r²SCAN response to a field in VASP, with no result, 2 runs: 91 to 21,348 s each on 16 vCPUs (AMD EPYC).", "r²SCAN+rVV10 elastic constants in VASP, with no result: 6,577 s on 16 vCPUs (AMD EPYC)."]}